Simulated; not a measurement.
{"material": "Ni₃Ga₄ with Zn on 16 of 32 Ga sites", "family": "alloyed compounds of solder joints and wire bonds", "design": {"compound": "Ni3Ga4", "pad_additive": "none", "pad_percent": 10, "solder_additive": "Zn", "solder_percent": 50}, "formula": "Ni3Ga2Zn2", "started_from": "a measured structure of the plain compound (Ellner et al., Journal of the Less-Common Metals 19, 294, 1969; Crystallography Open Database 1523546)", "space_group_of_that_start": "Ia-3d", "method": "r²SCAN, at 0 K, with the cell and atoms relaxed and without spin–orbit coupling", "check_against_measurements": {"summary": "For plain compounds the change of volume passed its check against diffraction, where differences between two missed by 1.6 percentage points (root mean square, 106 crystals), or 2.1 for those of Fe and Co (19). So did an additive's effect on it in alloys without Fe or Co, missing by 0.8 in 10 series. The heat was compared with calorimetry on 52 crystals, and on 11 additions, whose effects it missed by 3.7 kJ for each mole of atoms, against a bar of 2.5, and the energy above rivals is unchecked.", "properties": {"change of volume": {"bar": "missed, with an error in an additive's effect of 1.01 percentage points in alloys with Fe or Co, the only ones that missed, against a bar of 1 and 1.7 for predicting no change", "least_change_taken_as_resolved": "2.2 percentage points"}, "heat of reaction": {"bar": "missed, with an error in a change of 11 kJ for each mole of atoms, against a bar of 8 and 27 for predicting no change", "least_change_taken_as_resolved": "11.1 kJ/mol of atoms"}}}, "warnings": "The compound is in the lowest of the ordered structures that were tried, which isn't always the one that is known, and it may form only when hot or under pressure. Most measured compounds of Cu, Ni, Fe and Co give out more heat than is calculated, so a positive heat needn't mean that one doesn't form. The rivals are the elements and a list of binary compounds, calculated in the same way, with no solid solutions or ternary compounds. Phonons aren't tested.", "volume_change_on_forming_from_the_solid_elements_percent": -8.84, "heat_of_formation_kJ_per_mole_of_atoms": -33.31, "energy_above_its_rivals_kJ_per_mole_of_atoms": -1.43, "rivals_lowest_mixture_by_shares_of_the_atoms": {"Ni2Ga3": 0.476, "Ni2Zn11": 0.069, "NiZn": 0.455}, "largest_move_of_an_atom_on_relaxing_angstrom": 0.18, "largest_strain_of_the_cells_shape_percent": 0.2, "passes_the_test_of_stability": true, "test_of_stability": "On relaxing, no atom moves by over 0.6 Å and the cell's shape strains by at most 12%. The crystal also lies at most 5 kJ for each mole of atoms above its rivals, or, if the compound without additives already lies above its own rivals, at most 5 kJ more than that.", "volume_cubic_angstrom_per_atom": 12.865, "density_g_per_cm3": 8.229, "structure_before_relaxing": {"cell_angstrom": [[9.7768, 0.0, 0.0], [-3.2589, 9.2177, 0.0], [-3.2589, -4.6088, 7.9827]], "symbols": ["Ni", "Ni", "Ni", "Ni", "Ni", "Ni", "Ni", "Ni", "Ni", "Ni", "Ni", "Ni", "Ni", "Ni", "Ni", "Ni", "Ni", "Ni", "Ni", "Ni", "Ni", "Ni", "Ni", "Ni", "Ga", "Zn", "Ga", "Zn", "Ga", "Zn", "Zn", "Zn", "Zn", "Zn", "Ga", "Ga", "Ga", "Zn", "Ga", "Ga", "Zn", "Ga", "Ga", "Ga", "Zn", "Zn", "Ga", "Ga", "Zn", "Zn", "Ga", "Ga", "Zn", "Zn", "Ga", "Zn"], "fractional_positions": [[0.25, -0.0, 0.5], [0.75, -0.0, 0.5], [-0.0, -0.0, 0.75], [-0.0, -0.0, 0.25], [0.0, 0.75, 0.0], [0.0, 0.25, 0.0], [0.75, 0.25, 0.75], [0.25, 0.75, 0.25], [0.25, 0.75, 0.75], [0.75, 0.25, 0.25], [0.5, 0.25, 0.0], [0.5, 0.75, 0.0], [0.5, 0.5, 0.75], [0.5, 0.5, 0.25], [0.75, 0.5, 0.5], [0.25, 0.5, 0.5], [0.75, 0.0, 0.0], [0.25, 0.0, 0.0], [0.75, 0.75, 0.25], [0.25, 0.25, 0.75], [0.0, 0.5, 0.25], [-0.0, 0.5, 0.75], [0.5, 0.75, 0.5], [0.5, 0.25, 0.5], [0.0, 0.0, 0.0], [0.0, 0.5, 0.0], [0.5, -0.0, 0.5], [-0.0, -0.0, 0.5], [0.5, 0.5, 0.0], [0.5, 0.5, 0.5], [0.0, 0.5, 0.5], [0.5, 0.0, 0.0], [0.25, 0.25, 0.0], [0.75, 0.75, 0.0], [0.25, 0.75, 0.0], [0.75, 0.25, 0.0], [0.75, 0.25, 0.5], [0.25, 0.75, 0.5], [0.25, 0.25, 0.5], [0.75, 0.75, 0.5], [-0.0, 0.25, 0.25], [-0.0, 0.75, 0.75], [-0.0, 0.25, 0.75], [0.0, 0.75, 0.25], [0.5, 0.75, 0.25], [0.5, 0.25, 0.75], [0.5, 0.25, 0.25], [0.5, 0.75, 0.75], [0.25, -0.0, 0.25], [0.75, -0.0, 0.75], [0.75, -0.0, 0.25], [0.25, -0.0, 0.75], [0.25, 0.5, 0.75], [0.75, 0.5, 0.25], [0.25, 0.5, 0.25], [0.75, 0.5, 0.75]]}, "structure_after_relaxing": {"cell_angstrom": [[9.7944, 0.0122, -0.0033], [-3.2533, 9.2029, 0.008], [-3.2732, -4.6016, 7.9868]], "symbols": ["Ni", "Ni", "Ni", "Ni", "Ni", "Ni", "Ni", "Ni", "Ni", "Ni", "Ni", "Ni", "Ni", "Ni", "Ni", "Ni", "Ni", "Ni", "Ni", "Ni", "Ni", "Ni", "Ni", "Ni", "Ga", "Zn", "Ga", "Zn", "Ga", "Zn", "Zn", "Zn", "Zn", "Zn", "Ga", "Ga", "Ga", "Zn", "Ga", "Ga", "Zn", "Ga", "Ga", "Ga", "Zn", "Zn", "Ga", "Ga", "Zn", "Zn", "Ga", "Ga", "Zn", "Zn", "Ga", "Zn"], "fractional_positions": [[0.25023, 0.009, 0.49117], [0.74951, -0.00563, 0.50838], [0.0078, 0.01345, 0.75859], [-0.00819, -0.01766, 0.24125], [0.02063, 0.76285, 0.00861], [-0.0181, 0.24103, -0.00854], [0.75831, 0.24558, 0.73815], [0.24082, 0.75032, 0.25847], [0.24953, 0.74341, 0.76114], [0.74804, 0.25659, 0.24179], [0.49215, 0.25114, 0.0094], [0.50751, 0.74815, -0.01004], [0.47848, 0.49034, 0.7418], [0.51821, 0.5092, 0.259], [0.7423, 0.48345, 0.49053], [0.26222, 0.51777, 0.50884], [0.75914, 0.00851, 0.01791], [0.23838, -0.00967, -0.02057], [0.74079, 0.75818, 0.24879], [0.25933, 0.24127, 0.75078], [0.00919, 0.49085, 0.24681], [-0.01112, 0.50684, 0.74827], [0.49003, 0.7411, 0.48207], [0.51091, 0.25628, 0.51553], [0.00158, 0.00385, 0.00416], [-0.00486, 0.5004, -0.0028], [0.49708, -0.00245, 0.50181], [4e-05, -5e-05, 0.50022], [0.49995, 0.49983, -1e-05], [0.50554, 0.50278, 0.50575], [0.00317, 0.50094, 0.49814], [0.49966, -0.00021, 0.00067], [0.24985, 0.26469, 0.01402], [0.74987, 0.73441, -0.01588], [0.26187, 0.74826, 0.01201], [0.73858, 0.24988, -0.0108], [0.75389, 0.24158, 0.48915], [0.24518, 0.76041, 0.51249], [0.23982, 0.25002, 0.4881], [0.75905, 0.75093, 0.50882], [0.01337, 0.25211, 0.26746], [-0.01515, 0.74573, 0.73536], [0.01517, 0.26224, 0.75497], [-0.01197, 0.73798, 0.24848], [0.48593, 0.75032, 0.23613], [0.51753, 0.25431, 0.76523], [0.48586, 0.24005, 0.24857], [0.5109, 0.76162, 0.75022], [0.26571, 0.01511, 0.25013], [0.73575, -0.01575, 0.74984], [0.74944, 0.00922, 0.25928], [0.25493, -0.00886, 0.73926], [0.23096, 0.48407, 0.7451], [0.76706, 0.51461, 0.25237], [0.25016, 0.48808, 0.23862], [0.74797, 0.51153, 0.765]]}, "additives_sites": "One ordered arrangement, the lowest that the learned potential PET-MAD found on relaxing candidates. It also gave the starting volume.", "unused_percentage": "Where the design's additive is \"none\", nothing is added, and the percentage beside it has no effect.", "run_times": ["search of arrangements with the learned potential PET-MAD (56 atoms): 559 s on 16 vCPUs (AMD EPYC).", "r²SCAN relaxation of the cell, 2 runs (56 atoms): 775 to 3,041 s each on 60 vCPUs (AMD EPYC, Intel Xeon).", "r²SCAN bands in the DFT code (56 atoms): 258 s on 60 vCPUs (AMD EPYC)."]}